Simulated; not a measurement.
{"formula": "BiCuPtS3", "space_group": "P2_12_12_1", "property": "doping limits", "method": {"name": "r²SCAN supercells of the charged native defects, at one k-point, corrected for their size, and set against HSE06's band edges", "program": "VASP 6.6.1, with our DFT code for the band edges and the permittivity, and pydefect 0.10.1 for the correction", "known_error": "Where two crystals' limits differed by 0.75 eV or more, the one with the lower value had reached the higher measured carrier density in 26 of 26 p-type pairs, mostly against three oxides, and 36 of 47 n-type ones, and in wide gaps the limits can be too hopeful by 0.7 eV or more."}, "notes": ["The limits are from vacancies of Bi, Cu, Pt and S; interstitial Bi, Cu, Pt and S; the antisites S on Cu, S on Bi, S on Pt, Cu on S, Bi on Cu, Bi on Pt, Pt on S, Pt on Cu, Pt on Bi, Cu on Bi, Cu on Pt and Bi on S. Net charges are in brackets, with any spin. With its electrons paired, each is taken at its usual charges, or, if it has none, at growing charges of both signs, up to one that is too great for it, and beyond 4 only as far as its ions' full charges lead. Unpaired electrons are tried where one of those states has a level for them. A listed state needn't be the defect's stable one anywhere in the gap, and at a high charge may include carriers that the host traps beside it. The supercell has 96 atoms, and its images lie 12.6 Å apart. There, at one mean-value k-point, away from Γ, VASP relaxed 120 defect structures with PBEsol, and then, with r²SCAN, each defect's best at each charge that it held. A relaxation stops, often at its first step in the second functional, once it is predicted to gain under 4 meV more in the first or 8 meV in the second, and that gain is counted. One that runs out of steps may have up to 50 meV left. The size correction (after Kumagai and Oba) uses a static permittivity of 26 to 30 by axis.", "A limit is the Fermi level at which the first of these native defects costs nothing, and says nothing of whether a dopant dissolves or is shallow.", "The remaining notes are on the crystal's structure and ground state.", "The ground state's band edges weren't searched for again with spin–orbit coupling, so its gap with that may be too wide. The ground state's two gaps alone don't show whether spin–orbit coupling has inverted the bands.", "r²SCAN puts Cu's and Ag's filled d levels too high, so such a compound's gap is typically 0.6 to 1.1 eV too narrow, and can close.", "With spin–orbit coupling a gap in r²SCAN is usually too narrow, unless the bands are inverted, so it needn't be nearer the real one than the gap without."], "values": {"host_band_gap_eV": 1.28, "p_type_limit_above_valence_band_eV": -0.39, "n_type_limit_below_conduction_band_eV": -0.13, "growth_for_these_limits": "the best for each doping"}, "structure": {"cell": {"a": 4.951, "b": 7.755, "c": 12.642}, "sites": [["Bi", "4a", 0.0901, 0.1191, 0.1307], ["Cu", "4a", 0.0226, 0.119, 0.4389], ["Pt", "4a", 0.0049, 0.6324, 0.7496], ["S", "4a", 0.2342, 0.6357, 0.9127], ["S", "4a", 0.2392, 0.1266, 0.9109], ["S", "4a", 0.2379, 0.3809, 0.704]], "relaxed_in": "r²SCAN", "starting_structure": "a calculated one from the Materials Project"}, "ground_state": {"method": "r²SCAN", "program": "our DFT code", "energy_above_hull_meV_per_atom": 0, "magnetic_order": "none"}, "notes_on_the_results": {"notes": ["Aligned by the mean electrostatic potential, HSE06's valence-band top lies 0.56 eV below r²SCAN's, and its conduction-band bottom 0.04 eV above r²SCAN's, whose gap is 0.67 eV with the supercell's settings. These values leave out spin–orbit coupling, which narrows the ground state's gap by 0.21 eV. The chemical potentials are bounded by the crystal's competing phases, calculated in our DFT code with r²SCAN at 0 K. Any lower form of its own formula is ignored.", "p-type limit: −0.39 eV, counted from the valence-band top into the gap, and so inside the band. Only with the Fermi level there would interstitial Cu (+) and Bi on Cu (2+) cost nothing. This is in the growth that favours p-type doping most, with chemical potentials, counted from the elements at 0 K, of −0.84 eV for Bi, −0.32 eV for Cu, −0.88 eV for Pt and −0.25 eV for S, in equilibrium with solid CuS from the Materials Project and solid CuPt₂S₄ from the Materials Project.", "In that growth, with the Fermi level at the valence-band top, the formation energies, in the order in which the donors would pin it, are 0.39 eV for interstitial Cu (+), 0.78 eV for Bi on Cu (2+), 1.28 eV for Pt on Cu (2+, spin 1/2), 1.89 eV for interstitial Pt (2+), 2.87 eV for interstitial Bi (3+), 3.06 eV for S on Cu (3+), 2.25 eV for the S vacancy (2+), 1.21 eV for Pt on Cu (+, spin 1), 1.22 eV for Bi on Pt (+), 1.23 eV for interstitial Pt (+, spin 1/2), 2.80 eV for interstitial Bi (2+, spin 1/2), 3.01 eV for Pt on S (2+), 1.68 eV for Pt on Bi (+), 1.84 eV for S on Cu (+), 1.87 eV for Bi on Cu (+, spin 1/2), 2.18 eV for S on Bi (+), 2.19 eV for the S vacancy (+, spin 1/2), 2.84 eV for interstitial Bi (+), 2.95 eV for Cu on S (+) and 3.52 eV for Pt on S (+, spin 1/2). Where a defect costs more at a greater charge, by these energies it never takes that charge with the Fermi level in the gap. Interstitial Cu (+) has 3 S at 2.32 to 2.36 Å, 1 Cu at 2.52 Å and 1 Bi at 2.69 Å.", "n-type limit: −0.13 eV, counted from the conduction-band bottom into the gap, and so inside the band. Only with the Fermi level there would the Cu vacancy (−) and Cu on Bi (2−) cost nothing. By HSE06's edges that is too near the edge to tell whether n-type doping is hindered. This is in the growth that favours n-type doping most, with chemical potentials, counted from the elements at 0 K, of −0.13 eV for Bi, −0.23 eV for Cu, −0.56 eV for Pt and −0.62 eV for S, in equilibrium with solid PtBi₂ from the Materials Project and solid Bi₂S₃ from the Materials Project.", "In that growth, with the Fermi level at the conduction-band bottom, the formation energies, in the order in which the acceptors would pin it, are 0.13 eV for the Cu vacancy (−), 0.26 eV for Cu on Bi (2−), 0.72 eV for the Bi vacancy (3−), 0.58 eV for the Pt vacancy (2−), 0.44 eV for Cu on Pt (−), 1.04 eV for the S vacancy (2−), 1.54 eV for Pt on S (2−), 1.58 eV for the Bi vacancy (2−, spin 1/2), 1.04 eV for Pt on Bi (−), 1.12 eV for Bi on S (−), 1.26 eV for Cu on Bi (−, spin 1/2), 2.57 eV for interstitial S (2−), 1.51 eV for Pt on S (−, spin 1/2), 1.59 eV for the Pt vacancy (−, spin 1/2), 1.87 eV for Cu on S (−) and 1.97 eV for the S vacancy (−, spin 1/2). Where a defect costs more at a greater charge, by these energies it never takes that charge with the Fermi level in the gap. Around the Cu vacancy (−), its 4 nearest S (at first 2.28 Å away) move about 0.05 Å inwards.", "Interstitial Bi (5+), interstitial Bi (4+), interstitial Pt (4+), interstitial Pt (3+), S on Cu (2+), S on Pt (2+), S on Pt (+), Cu on S (3+), Cu on S (2+), Bi on Cu (4+), Bi on Cu (3+), Bi on Pt (3+), Bi on Pt (2+), Pt on S (4+), Pt on S (3+) and Pt on Cu (3+) are left out, since each doesn't hold that charge here, and takes electrons from the valence band or from distant atoms. S on Pt (2−), S on Pt (−), Cu on S (3−), Cu on S (2−), Pt on S (4−) and Pt on S (3−) are left out, since each doesn't hold that charge here, and gives electrons to the conduction band or to distant atoms. Whether a defect holds a charge was tested only in PBEsol or r²SCAN, so a state that is left out might be held with the Fermi level between r²SCAN's band edge and HSE06's. The p-type limit lies beyond r²SCAN's own band edge, so such a state could pin the Fermi level sooner. A hole or an electron in a wide orbital that is made of a band's own states is taken to move with that band's edge from r²SCAN to HSE06. The formation energies above include that change, which is 1.12 eV for the S vacancy (2+), 0.56 eV for the S vacancy (+, spin 1/2), 1.12 eV for interstitial Bi (3+), 0.56 eV for interstitial Bi (2+, spin 1/2), 1.12 eV for interstitial Pt (2+), 1.12 eV for S on Cu (3+), 1.12 eV for S on Bi (+), 1.12 eV for Cu on S (+), 0.04 eV for Bi on Cu (+, spin 1/2), 0.56 eV for Pt on Cu (2+, spin 1/2), 1.12 eV for Pt on Bi (+), 0.56 eV for the S vacancy (−, spin 1/2), 0.56 eV for the Bi vacancy (2−, spin 1/2), 0.56 eV for the Pt vacancy (−, spin 1/2), 0.56 eV for Cu on Bi (−, spin 1/2), 0.09 eV for Pt on S (2−) and 0.04 eV for Pt on S (−, spin 1/2)."]}, "run_times": {"this_property": ["Our DFT code, r²SCAN single point (24 atoms, 24 k-points): 28 s on 4 vCPUs (AMD EPYC).", "Our DFT code, HSE06 single point with band energies (24 atoms, 54 k-points, bands at 7 k-points): 7.6 min on 32 vCPUs (AMD EPYC).", "Our DFT code, r²SCAN single point with band energies (24 atoms, 48 k-points, bands at 4 k-points): 53 s on 4 vCPUs (AMD EPYC).", "Our DFT code, r²SCAN DFPT Γ-point phonons, permittivity and Born charges with their ground state (24 atoms, 96 k-points, 288-point k-mesh for the density and further k-points of its own for the field's response): 14 min on 16 vCPUs (AMD EPYC).", "pydefect, finite-size charge corrections, 158 runs: 2 to 4 s each on 4 vCPUs, summing to 6.1 min.", "Its runs, timed or not, include those on the perfect crystal, and any on an element, but not those behind its hull of competing phases."]}}